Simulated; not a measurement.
{"formula": "Bi2S3", "space_group": "Pnma", "property": "the optical frequencies, with the atoms that move in each", "method": {"name": "lattice dynamics at Γ, starting from the crystal as relaxed in SCAN", "program": "VASP 6.6.1", "run_in": "SCAN", "as_run": ["VASP calculated the vibrations at Γ from displacements in SCAN, for the relaxed crystal."], "in_general": "The harmonic frequencies at the zone centre of the primitive cell are calculated in the ground state's own method and magnetic order, for a metal or an insulator. They leave out the longitudinal shift, anharmonicity and the rest of the zone, so they can't show that a crystal is stable. Against 15 or more crystals' measurements, r²SCAN's and HSE06's highest frequency was typically 2 or 3% off, more if soft. Our DFT code gives the force constants, or VASP the forces on displaced atoms, from which our own scripts take them. The scripts impose the crystal's symmetry and the acoustic sum rule, and find the modes."}, "notes": ["VASP calculated the vibrations at Γ from displacements in SCAN, for the relaxed crystal."], "caution": "Some of these results are doubtful; see the notes after them.", "structure": {"cell": {"a": 11.545, "b": 3.996, "c": 11.142}, "sites": [["Bi", "4c", 0.0183, 0.25, 0.1735], ["Bi", "4c", 0.3428, 0.25, 0.9661], ["S", "4c", 0.0486, 0.25, 0.6292], ["S", "4c", 0.2133, 0.25, 0.3077], ["S", "4c", 0.3781, 0.25, 0.5555]], "relaxed_in": "SCAN", "starting_structure": "a measured one from the Crystallography Open Database"}, "values": {"lowest_optical_vibration_at_Γ_in_cm⁻¹": 11, "highest_vibration_at_Γ_without_the_longitudinal_shift_in_cm⁻¹": 299}, "notes_on_the_results": {"notes": ["Optical vibrations at Γ in cm⁻¹, each with the element that has the largest share of its kinetic energy: 11 (84% Bi), 28 (93% Bi), 31 (97% Bi), 32 (93% Bi), 34 (97% Bi), 40 (95% Bi), 42 (87% Bi), 44 (94% Bi), 45 (95% Bi), 49 (95% Bi), 50 (96% Bi), 50 (84% Bi), 57 (87% Bi), 57 (93% Bi), 73 (91% Bi), 74 (77% Bi), 76 (73% Bi), 78 (87% Bi), 84 (92% Bi), 97 (93% Bi), 99 (82% S), 102 (91% Bi), 110 (85% S), 112 (68% S), 128 (84% S), 167 (99% S), 173 (98% S), 173 (97% S), 173 (99% S), 182 (95% S), 187 (96% S), 187 (89% S), 189 (84% S), 199 (96% S), 202 (96% S), 202 (96% S), 205 (95% S), 211 (98% S), 211 (98% S), 221 (90% S), 223 (90% S), 224 (98% S), 226 (98% S), 227 (95% S), 239 (94% S), 241 (98% S), 242 (94% S), 244 (90% S), 256 (94% S), 265 (97% S), 271 (95% S), 272 (92% S), 276 (90% S), 276 (94% S), 281 (94% S), 286 (92% S), 299 (90% S). In a polar crystal these are the transverse frequencies.", "The lowest frequency is too near zero to tell whether the crystal would distort, since for such a vibration a real one under 20 cm⁻¹ can't be told from an imaginary one.", "Each element's frequency in cm⁻¹, if one of its atoms moved in every primitive cell, all in step, with the other atoms held, as a root mean square over sites and directions: Bi 86 and S 213. That leaves out the forces between an atom and its own copies, the nearest 4.0 Å away, so an atom that moved alone could be far faster. The root mean square of all the frequencies at Γ, with the three acoustic ones as zero, is 173 cm⁻¹."], "on_the_method": {"caveats": ["The lowest frequency is too near zero to tell whether the crystal would distort, since for such a vibration a real one under 20 cm⁻¹ can't be told from an imaginary one."]}}, "run_times": {"this_calculation": ["VASP, SCAN forces in one displaced cell for Γ phonons, 20 runs (20 atoms, 32 k-points): 3.7 to 7.8 min each on 16 vCPUs, summing to 1.9 h."]}}